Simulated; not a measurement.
{"formula": "SrLaPdAu", "space_group": "Amm2", "property": "Bader charges", "method": {"name": "r²SCAN, with Bader's analysis of the density", "program": "our DFT code", "known_error": "In our tests on over 100 crystals, our DFT code's and VASP's mean charges of an element differed by 0.01 e in the median, and by about 0.3 e at most, in perchlorates, where our DFT code's match a calculation with all the electrons."}, "notes": ["A Bader charge is not an oxidation state: in a salt it's usually smaller, and in an alloy it also counts how the atoms share the space.", "Our own script averages the atoms' charges, and gives any maximum of the density on a bond between two like atoms of a non-metal or metalloid to those atoms.", "Electrons between the atoms, as in an electride, count as an atom's unless the density has a maximum there.", "The values leave out spin–orbit coupling."], "values": {"mean_charges_e": {"Sr": 1.33, "La": 1.43, "Pd": -1.34, "Au": -1.42}, "mean_basin_volumes_Å3": {"Sr": 19.6, "La": 25.1, "Pd": 30.9, "Au": 33.8}}, "structure": {"cell": {"a": 4.611, "b": 4.116, "c": 11.518}, "sites": [["Sr", "2a", 0, 0, 0], ["La", "2b", 0.5, 0, 0.2735], ["Pd", "2a", 0, 0, 0.7262], ["Au", "2b", 0.5, 0, 0.5621]], "relaxed_in": "r²SCAN", "starting_structure": "a calculated one from the Alexandria database"}, "ground_state": {"method": "r²SCAN", "program": "our DFT code", "energy_above_hull_meV_per_atom": 43, "magnetic_order": "none"}, "run_times": {"this_property": ["Our DFT code, r²SCAN single point with Bader charges (4 atoms, 1,920 k-points): 60 s on 4 vCPUs (AMD EPYC)."]}}